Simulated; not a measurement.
{"formula": "Tl3Cr2Cl7", "space_group": "I4/mmm", "property": "electric field gradients and quadrupole couplings", "method": {"name": "r²SCAN+U+rVV10 (U = 1 eV on Cr)", "program": "dft", "known_error": "In our tests on 74 crystals, none a known magnet or with a U, 83 quadrupole couplings lay typically 10% from the measured ones, but small ones can be far off, and in four salts with nearly degenerate d orbitals Fe's Mössbauer splittings were mostly 1.6 to 3 times too large."}, "notes": ["The gradients are for atoms at rest. Vzz is the tensor's principal value of largest size. A coupling is the size of eQVzz/h, for the isotope's tabulated quadrupole moment Q (Stone, IAEA, INDC(NDS)-0833, 2021). A site's number counts its element's sites in the structure's order.", "Spin–orbit coupling is left out, which can move the gradients at and beside Tl. In our tests it moved some heavy elements' by next to nothing, and Bi's in Bi₂Se₃ by over half.", "We haven't compared a gradient at Tl1 and Tl2 with measurement, so the known error doesn't cover it.", "The gradients are those of the magnetic state, whose order, uneven filling of the orbitals or slight distortion can give a site a gradient or an asymmetry that the structure's symmetry forbids. Where it makes a site's atoms differ, the largest is given. An NQR line leaves out the hyperfine field of that order, which would split it.", "The remaining notes are on the crystal's structure and ground state.", "r²SCAN+U+rVV10 can choose the wrong magnetic order, or give one to a crystal that really has none."], "caution": "Some of these results are doubtful; see the notes after them.", "values": {"sites": {"Tl1": {"Vzz_1e21_V_per_m2": 0.19, "asymmetry": 0.0}, "Tl2": {"Vzz_1e21_V_per_m2": -4.2, "asymmetry": 0.0}, "Cr": {"Vzz_1e21_V_per_m2": null}, "Cl1": {"Vzz_1e21_V_per_m2": 12.0, "asymmetry": 0.0, "Vzz_axis": "along c (towards a neighbouring Cr)", "isotope": "35Cl", "quadrupole_coupling_size_MHz": 23.6, "highest_NQR_line_MHz": 11.8}, "Cl2": {"Vzz_1e21_V_per_m2": 6.32, "asymmetry": 0.0, "Vzz_axis": "along c (towards a neighbouring Cr)", "isotope": "35Cl", "quadrupole_coupling_size_MHz": 12.5, "highest_NQR_line_MHz": 6.24}, "Cl3": {"Vzz_1e21_V_per_m2": 10.8, "asymmetry": 0.09, "Vzz_axis": "at right angles to c (towards a neighbouring Cr)", "isotope": "35Cl", "quadrupole_coupling_size_MHz": 21.3, "highest_NQR_line_MHz": 10.7}}}, "structure": {"cell": {"a": 4.913, "c": 25.44}, "sites": [["Tl", "2a", 0, 0, 0], ["Tl", "4e", 0, 0, 0.1825], ["Cr", "4e", 0, 0, 0.4026], ["Cl", "2b", 0, 0, 0.5], ["Cl", "4e", 0, 0, 0.3058], ["Cl", "8g", 0, 0.5, 0.095]], "relaxed_in": "r²SCAN+U+rVV10 (U = 1 eV on Cr)", "starting_structure": "a calculated one from the Alexandria database"}, "ground_state": {"method": "r²SCAN+U+rVV10", "program": "dft", "energy_above_hull_meV_per_atom": 22, "magnetic_order": "ferromagnetic", "kind_of_order_is_decided_in_this_method": false}, "notes_on_the_results": {"notes": ["In 10²¹ V/m², Vzz comes out as −0.37 (asymmetry 0.00) at Cr. That isn't given as a value, since it changes much with the k-points.", "By Löwdin's projections, Cl1's p orbital along the axis of Vzz holds 1.73 electrons, and the two across it 1.88 each on average; Cl2's p orbital along the axis of Vzz holds 1.77 electrons, and the two across it 1.87 each on average; Cl3's p orbital along the axis of Vzz holds 1.74 electrons, and the two across it 1.87 each on average. These counts move charge from anions to cations, so they compare only between sites with like neighbours, and to about 0.03 electron. In our tests an imbalance of under 0.2 electron followed the gradient poorly.", "At Tl1 and Tl2, a coarser mesh of k-points may change the gradient by up to a quarter, or by 0.04 × 10²¹ V/m² where it is small.", "The remaining notes are on the crystal's structure and ground state.", "The magnetic order is undecided, since the lowest states are too close to rank with confidence.", "The Cr ions lie on a symmetry axis and, by a rough count from the net moment, may have their d level partly filled, and no run started from a Jahn–Teller distortion that alternates from ion to ion. So r²SCAN+U+rVV10 could have missed a gap that needs such a distortion, or an order of the orbitals or charges.", "The electrons with a U may settle in several states, and this is the lowest that a search found in this cell.", "The crystal comes out as a metal with its U, which suits insulators: a U favours moments, and an order of charges or orbitals that would open a gap can be missed."]}, "run_times": {"this_property": ["r²SCAN+U+rVV10 single point with electric field gradients, 2 runs (12 atoms, spin-polarised): 21 s (288 k-points) and 46 s (675 k-points) on 16 vCPUs.", "r²SCAN+U+rVV10 single point (12 atoms, 288 k-points, spin-polarised): 26 s on 16 vCPUs (AMD EPYC).", "Together these used 25 vCPU-minutes."]}}